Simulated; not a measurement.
{"formula": "Ag2In2SiSe6", "space_group": "Cc", "property": "effective masses", "method": {"name": "r²SCAN+rVV10 without spin–orbit coupling or phonons, as the bare bands' conductivity masses, averaged over each edge's carriers at 300 K", "program": "The DFT code and BoltzTraP2 26.3.1", "known_error": "In our tests against HSE06 with spin–orbit coupling, r²SCAN's mean masses were 8% off for the electrons of 12 semiconductors and 13% off for the holes of nine, which were mostly too light."}, "notes": ["A carrier's mass is the harmonic mean over directions.", "The distance to the next band is the least at one k-point, among the states within 0.1 eV of the edge.", "The remaining notes are on the crystal's structure and ground state.", "r²SCAN+rVV10 puts Cu's and Ag's filled d levels too high, so such a compound's gap is typically 0.6 to 1.1 eV too narrow, and can close."], "structure": {"cell": {"a": 12.702, "b": 7.45, "c": 12.642, "beta": 109.45}, "sites": [["Ag", "4a", 0, 0.0918, 0], ["Ag", "4a", 0.2013, 0.2931, 0.6633], ["In", "4a", 0.0198, 0.4047, 0.3087], ["In", "4a", 0.3376, 0.0598, 0.0079], ["Si", "4a", 0.2723, 0.2356, 0.25], ["Se", "4a", 0.0107, 0.2617, 0.494], ["Se", "4a", 0.1962, 0.0058, 0.8043], ["Se", "4a", 0.1976, 0.2674, 0.0619], ["Se", "4a", 0.2285, 0.4796, 0.335], ["Se", "4a", 0.392, 0.2391, 0.6214], ["Se", "4a", 0.4598, 0.2466, 0.2946]], "relaxed_in": "r²SCAN+rVV10", "starting_structure": "a calculated one from the Materials Project"}, "values": {"electron_mass_mₑ": 0.17, "electron_masses_by_direction_mₑ": {"at 3° from [10−1]": 0.16, "at 3° from [101]": 0.18, "along b": 0.19}, "electron_density_of_states_mass_mₑ": 0.16, "effective_density_of_conduction_states_at_300_K_per_cm3": 1.6e+18, "conduction_bottom_at": "Γ", "distance_to_the_next_conduction_band_eV": 1.03, "hole_mass_mₑ": 1.0, "hole_masses_by_direction_mₑ": {"along b": 0.74, "at 3° from c": 0.81, "at 3° from the normal to the bc plane": 3.1}, "hole_density_of_states_mass_mₑ": 1.1, "effective_density_of_valence_states_at_300_K_per_cm3": 2.9e+19, "valence_top_at": "Γ", "distance_to_the_next_valence_band_eV": 0.08}, "ground_state": {"method": "r²SCAN+rVV10", "program": "dft", "energy_above_hull_meV_per_atom": 0, "magnetic_order": "none"}, "run_times": {"this_property": ["r²SCAN+rVV10 single point with band energies, 6 runs (22 atoms, 48 k-points): from 37 s (bands at 32 k-points) to 3.0 min (bands at 255 k-points) on 16 vCPUs (AMD EPYC), summing to 12 min.", "BoltzTraP2, band interpolation and Boltzmann transport (22 atoms, 7 bands, 590 irreducible k-points): 15 s on 4 vCPUs (AMD EPYC).", "Together these used 3.3 vCPU-hours."]}}